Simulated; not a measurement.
{"formula": "Ag3PSe4", "space_group": "Pmn2_1", "property": "orbital make-up of the electronic states", "method": {"name": "r²SCAN, with Löwdin's projections of the states", "program": "our DFT code", "known_error": "In our tests on 61 crystals, our DFT code and VASP agreed within 0.05 eV on a centre and 1 point on a share nine times in ten, but another choice of orbitals often changes a share by 10 to 60% of itself, and typically moves a centre by 0.1 eV, or by 0.3 for an early metal's d and 0.7 for a metal's p."}, "notes": ["Our DFT code projects the states on free atoms' orbitals, made orthogonal by Löwdin's method, and our own script averages over energy, so counts and shares are approximate.", "A shell's centre is the mean energy of the middle 80% of its filled states, over all its element's atoms, and its marks are the means around their 10% and 90% points. Its count includes its share of the bonds, so a formally empty shell has one too.", "Energies are from the valence-band top, and states are counted down to −12 eV, or −17 for P 3p and Se 4p. A shell may have gaps between its marks, so its centre is a mean and needn't be a level. Weight in a distant band can pull a mark far out, and the centre too.", "The shares of the highest filled and the lowest empty state are means over any states that are degenerate with them. Those within 0.3 eV can differ, since a flatter band nearby can outweigh that state.", "These states are calculated without spin–orbit coupling, which would split Se 4p.", "The remaining notes are on the crystal's structure and ground state.", "r²SCAN puts Cu's and Ag's filled d levels too high, so such a compound's gap is typically 0.6 to 1.1 eV too narrow, and can close."], "caution": "Some of these results are doubtful; see the notes after them.", "structure": {"cell": {"a": 7.957, "b": 7.346, "c": 6.675}, "sites": [["Ag", "2a", 0, 0.1626, 0], ["Ag", "4b", 0.2045, 0.2793, 0.3771], ["P", "2a", 0, 0.7986, 0.4069], ["Se", "2a", 0, 0.0644, 0.5688], ["Se", "2a", 0, 0.811, 0.0736], ["Se", "4b", 0.225, 0.6372, 0.5024]], "relaxed_in": "r²SCAN", "starting_structure": "a calculated one from the Materials Project"}, "values": {"filled_shells": {"Ag 4d": {"electrons_per_atom": 9.8, "centre_eV": -3.63, "lower_mark_eV": -4.6, "upper_mark_eV": -2.1}, "P 3p": {"electrons_per_atom": 2.9, "centre_eV": null, "lower_mark_eV": null, "upper_mark_eV": -3.0}, "Se 4p": {"electrons_per_atom": 4.6, "centre_eV": -3.05, "lower_mark_eV": -6.2, "upper_mark_eV": -0.6}}, "shares_within_0.3_eV_of_the_valence_band_top_percent": {"Se 4p": 75, "Ag 4d": 21, "P 3p": 1, "the rest": 3}, "shares_within_0.3_eV_of_the_conduction_band_bottom_percent": {"Se 4p": 33, "Ag 4d": 4, "P 3p": 1, "the rest": 62}, "shares_of_the_highest_filled_state_percent": {"Se 4p": 76, "Ag 4d": 21, "P 3p": 1, "the rest": 2}, "shares_of_the_lowest_empty_state_percent": {"Se 4p": 27, "Ag 4d": 4, "P 3p": 1, "the rest": 68}}, "ground_state": {"method": "r²SCAN", "program": "our DFT code", "energy_above_hull_meV_per_atom": 2, "magnetic_order": "none"}, "notes_on_the_results": {"notes": ["Part of P 3p lies far down, among the s bands, which pull its lower mark down to −13.6 eV, and can pull its centre too, which comes out at −6.90 eV, so neither is given as a value.", "The rest of the states lies in shells that aren't named, such as most elements' outer s, or in no orbital, as between the atoms. At the conduction-band bottom it is so large that the named shells are a poor description. Most metals' empty p shells aren't projected on, so their neighbours' counts and shares take in part of that weight.", "The remaining notes are on the crystal's structure and ground state.", "The crystal's relaxation moved far from the starting structure."]}, "run_times": {"this_property": ["Our DFT code, r²SCAN single point with density of states (16 atoms, 80 k-points, 504-point k-mesh for the density of states): 1.8 min on 16 vCPUs (AMD EPYC)."]}}